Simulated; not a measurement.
{"formula": "SrH4P2O6", "space_group": "P-1", "property": "large polarons", "method": {"name": "r²SCAN+rVV10, by Fröhlich's model and Feynman's solution of it, from the band masses, the Born charges and the vibrations at Γ, with the response to a field in r²SCAN", "program": "dft", "known_error": "In our tests on six simple semiconductors and halides, the electrons' coupling lay within 20% of the value that follows from measurements in five (listed by Devreese, arXiv:cond-mat/0004497) and was half of it in CuCl (whose measured phonon we took from memory), and holes, edges of d or f bands and compounds of Pb, Bi or Po weren't tested."}, "notes": ["Masses are in electron masses, at the polar phonons' energy from each band edge, and α is the Fröhlich coupling. The model leaves out short-range forces, which can trap a carrier whatever its α.", "Here k is in the reciprocal vectors of the cell that is given.", "The remaining notes are on the crystal's structure and ground state.", "The gap in r²SCAN+rVV10 is typically 20 to 30% too narrow, by our tests."], "structure": {"cell": {"a": 5.801, "b": 7.171, "c": 7.777, "alpha": 96.42, "beta": 104.84, "gamma": 107.02}, "sites": [["Sr", "2i", 0.1649, 0.2872, 0.4588], ["H", "2i", 0.0895, 0.7305, 0.0809], ["H", "2i", 0.2668, 0.0328, 0.942], ["H", "2i", 0.3481, 0.6045, 0.9469], ["H", "2i", 0.4397, 0.0503, 0.7099], ["P", "2i", 0.1735, 0.7623, 0.2708], ["P", "2i", 0.4511, 0.7259, 0.8377], ["O", "2i", 0.0736, 0.5717, 0.3326], ["O", "2i", 0.0978, 0.928, 0.3506], ["O", "2i", 0.275, 0.1395, 0.0386], ["O", "2i", 0.2891, 0.8567, 0.7847], ["O", "2i", 0.4734, 0.82, 0.3193], ["O", "2i", 0.4862, 0.6018, 0.6842]], "relaxed_in": "r²SCAN+rVV10", "starting_structure": "a measured one from the Crystallography Open Database"}, "values": {"electron_frohlich_coupling": null, "electron_polaron_binding_meV": null, "electron_polaron_mass_m_e": null, "hole_frohlich_coupling": 10.5, "hole_polaron_binding_meV": null, "hole_polaron_mass_m_e": null, "mean_longitudinal_polar_phonon_meV": 54}, "ground_state": {"method": "r²SCAN+rVV10", "program": "dft", "energy_above_hull_meV_per_atom": 5, "magnetic_order": "none"}, "notes_on_the_results": {"notes": ["ε∞ is 2.52 and ε₀ is 5.29, and 1/ε∞ − 1/ε₀, as a mean over directions, is 0.208. The longitudinal polar modes that screen most lie between 22 and 152 meV. One mean stands for them only roughly.", "Electrons, at the zone-boundary point k = (−0.5, 0.5, 0.5): the conductivity mass is 2.6, and α uses ⟨√m⟩² = 3.2. Summed over the polar modes, α is 6.47, and with a mean phonon of 54 meV the length √(ħ/2mω) is 4.7 Å. The polaron is bound by 397 meV, and its mass is 51. With the band's anisotropy, the coupling adds to the polaron's mass, to first order, as α = 8.72 would in a round band. By direction and band, the masses run from about 1.0 to 14 or more, so one mass stands for them only roughly. The polaron's binding and mass are unsure, since so strongly coupled a carrier may well trap itself and hop, which a large polaron's model doesn't describe. None of these numbers for the electrons counts as a value, since in r²SCAN+rVV10 another valley at a point near k = (0.12, −0.22, 0.36), or a flat stretch of the band, lies within 0.05 eV of their edge, and the model leaves that out.", "Holes, at a point near k = (0.05, 0.13, 0.33): the conductivity mass is 7.5, and α uses ⟨√m⟩² = 8.2. Summed over the polar modes, α is 10.51, and with a mean phonon of 53 meV the length √(ħ/2mω) is 2.9 Å. The polaron is bound by 779 meV, and its mass is 1800. With the band's anisotropy, the coupling adds to the polaron's mass, to first order, as α = 14.21 would in a round band. By direction and band, the masses run from about 2.8 to 42 or more, so one mass stands for them only roughly. The polaron's binding and mass count as no value, since so strongly coupled a carrier may well trap itself and hop, which a large polaron's model doesn't describe. Many carriers would lie further from the edge than the band was followed, so the conductivity mass and the polaron's mass are rough.", "Each band within 0.12 eV of an edge is calculated out to 0.4 Å⁻¹ from it, and interpolated smoothly between the calculated directions. The conductivity mass is from the carriers' mean squared speed in those bands, by Boltzmann's weights. Their kT is set to two fifths of the phonons' energy, so that a parabolic band's current would be carried at that energy.", "For the coupling and the range of masses, a band is taken as a parabola in each direction, which understates α and the polaron's mass where it flattens further out. Where it doesn't reach the phonons' energy, the parabola is fitted where it comes nearest to that, and is rough. In the coupling, a split-off band counts by its Boltzmann factor at 300 K, or is left out if it's over 0.04 eV away and flat in some direction. A polaron's mass is the conductivity mass times the factor that Feynman's whole solution gives for the ellipsoid that best fits its band."]}, "run_times": {"this_property": ["r²SCAN+rVV10 finite-difference Γ-point phonons with their ground state (26 atoms, 36 k-points): 4.5 min on 16 vCPUs (AMD EPYC).", "r²SCAN DFPT permittivity and Born charges with their ground state (26 atoms, 36 k-points, further k-points of its own for the field's response): 13 s on 16 vCPUs (AMD EPYC).", "r²SCAN+rVV10 single point with band energies, 4 runs (26 atoms, 36 k-points): from 6 s (bands at 1 k-point) to 20 s (bands at 393 k-points) on 16 vCPUs (AMD EPYC), summing to 51 s.", "Together these used 89 vCPU-minutes."]}}